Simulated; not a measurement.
{"fragment": "W((CH3)3CN)2(N(CH3)2)", "formula": "WC10H24N3", "face": "tetragonal WSi₂(112)", "about": "Part of a network of reactions for the thermal atomic layer deposition of WSi2 on itself. The slab was cut from the crystal at rev-vdW-DF2's lattice (a = 3.226, c = 7.858 Å), and is 8.4 Å thick, with its lowest 57% of atoms held and Si outermost. In rev-vdW-DF2 it had the lowest surface energy of 19 endings of 9 low-index faces that aren't polar, each in its smallest cell, at chemical potentials midway between those of the film's equilibria with its two neighbouring solids. In rev-vdW-DF2's tests of this slab with Cl, CO and an adatom, a finer k-mesh than the energies' moved an energy of adsorption by up to 0.005 eV (0.3%), a wider cell (where the site was the same) by 0.04 eV (2.4%), and more held layers by 0.09 eV (5.5%), where the percentages are of those energies' mean size. Its outer atoms shift off their symmetric places, in patterns that lie within 0.02 eV a cell of one another. The film is taken to be this form of the crystal, though it may grow in another, or be amorphous.", "method": "Plane-wave PAW DFT. rev-vdW-DF2 made the structures and vibrations, from starts that learned potentials proposed, and r²SCAN+rVV10, optB88-vdW and RPBE are single points on those structures. optB88-vdW is close kin to rev-vdW-DF2, so their agreement shows little, and RPBE has no dispersion, so it binds large fragments too weakly. A star marks what is adsorbed. Each fragment is alone in its cell on a clean face, where a film that grows is crowded and rough. Energies are electronic, with no zero-point energy unless they say so. The slab is W32Si80, with its lowest 64 atoms held, in a cell of 1.66 nm² by 27.5 Å, with a dipole correction. Its k-mesh is 2×2 shifted for structures and 3×3 shifted for energies, which are extrapolated from a Gaussian smearing of 0.2 eV. Each energy had a search for lower electronic states. rev-vdW-DF2's also tested for a magnet, and the other methods have spin only where it found one. Free molecules and solids were relaxed in rev-vdW-DF2 too, in cells and meshes of their own, and each method has one cutoff for them and the slab. Atoms count as bonded within 1.22 times the sum of their covalent radii plus 0.1 Å, and hollows of different stacking aren't told apart. Wavenumbers are with the slab held still, so by the reduced mass the stretch of a bond to one of its atoms is too low, by up to about half where that atom is much the lighter.", "search": "The learned potential PET-MAD relaxed 112 starts, which were made by docking it at random sites. It then tried 96 changes to the lowest. Another learned potential relaxed 144 more starts. DFT relaxed 4 of the proposed structures.", "known_errors": ["Against 9 binding energies of H, O and small molecules on Ru, Rh and Ir, derived from measurements, the mean absolute error was 0.33 eV (29% of the mean size) in rev-vdW-DF2, 0.49 (43%) in r²SCAN+rVV10, 0.33 (29%) in optB88-vdW and 0.29 (25%) in RPBE. In rev-vdW-DF2, all of them were too strong. RPBE's error is mostly that of NH₃ and two alkanes, which it binds too weakly or not at all. In rev-vdW-DF2, 7 differences between them of over 0.2 eV (0.61 on average) were 25% off, and 100% had the right sign. So rev-vdW-DF2 missed our pass mark (0.2 eV and 25%, with differences under 50% off and 85% right in sign). Trends between faces are barely tested. No measured case had a halogen, a precursor or a large ligand, or was on Mo or a compound.", "In all 26 whole reactions that were checked against tabulated enthalpies (of metal halides, carbonyls and RuO₄), all four methods put the way from the gaseous precursor to the film too far uphill, by a mean 1.6 to 1.9 eV a molecule (47% to 57% of the mean size). Their spread doesn't show this error, and how it's shared among the steps is unknown.", "A random 75 early fragments were searched again, about three times as hard and from another seed. In rev-vdW-DF2 that found a state over 0.1 eV lower (3% of a mean formation energy) in 6 of them, by at most 0.8 eV. The larger ones among them had had about 50 to 65 starts on PET-MAD, where later ones have 112."], "first_starts_that_became_something_else_on_PET-MAD": {"W((CH3)3CN)2* + N(CH3)2*": 3}, "formation_energy_eV": {"reaction": "W(solid) + 10 CH4(g) + 3 NH3(g) → W((CH3)3CN)2(N(CH3)2)* + 12.5 H2(g)", "rev-vdW-DF2": 5.26, "r²SCAN+rVV10": 6.1, "optB88-vdW": 4.9, "RPBE": 9.65, "range": "4.75 eV, 73% of their mean size (1.20 eV without RPBE)", "signs": "agree"}, "in_rev-vdW-DF2": {"bonded": "W to 5 Si and 2 W; N to 1 Si (×2)", "bonds_to_the_slab_Å": {"W1–Si(s)": [2.58, 2.91, 2.92, 2.99, 3.05], "W1–W(s)": [3.37, 3.4], "N15–Si(s)": [1.77], "N34–Si(s)": [1.85]}, "own_bonds_Å": {"C2–C6": 1.53, "C6–C7": 1.53, "C6–C11": 1.54, "W1–N15": 2.02, "C6–N15": 1.5, "C16–C20": 1.54, "C20–C21": 1.54, "C20–C25": 1.54, "W1–N29": 1.77, "C20–N29": 1.45, "W1–N34": 2.27, "C30–N34": 1.48, "N34–C35": 1.48}, "bader_charge_e": -0.83, "bader_charges_e": {"W1": 1.55, "C2": 0.02, "C6": 0.34, "C7": 0.02, "C11": 0.01, "N15": -1.48, "C16": 0.02, "C20": 0.38, "C21": 0.02, "C25": 0.03, "N29": -1.04, "C30": 0.29, "N34": -1.36, "C35": 0.29}, "work_function_eV": {"clean": 4.64, "with_it": 3.52}, "d_band_centre_of_the_bonded_atoms_when_clean_eV": -0.3, "largest_move_of_a_slab_atom_Å": 0.25, "poses_and_their_eV_above_it_on_the_structures_mesh": [["W to 5 Si and 2 W; N to 1 Si (×2)", 0.0], ["W to 5 Si and 1 W; N to 1 Si (×2)", 0.02], ["W to 3 Si and 1 W; N to 1 Si (×2)", 0.04], ["W to 3 Si and 1 W; N to 1 Si (×2)", 0.06]], "structure_Å": "W1 0.00 0.00 1.15; C2 0.13 -2.02 4.04; H3 -0.85 -2.50 3.90; H4 0.53 -2.34 5.01; H5 -0.01 -0.93 4.06; C6 1.08 -2.43 2.91; C7 2.51 -1.95 3.17; H8 2.56 -0.85 3.15; H9 3.19 -2.33 2.38; H10 2.88 -2.31 4.14; C11 1.07 -3.97 2.85; H12 1.84 -4.35 2.16; H13 0.09 -4.36 2.54; H14 1.30 -4.37 3.85; N15 0.61 -1.87 1.61; C16 2.74 2.13 2.99; H17 3.30 1.19 2.91; H18 2.78 2.64 2.02; H19 3.24 2.77 3.74; C20 1.28 1.88 3.43; C21 0.54 3.23 3.48; H22 -0.44 3.14 3.95; H23 1.14 3.94 4.07; H24 0.42 3.65 2.47; C25 1.27 1.26 4.84; H26 0.23 1.05 5.16; H27 1.71 1.97 5.55; H28 1.84 0.33 4.88; N29 0.67 0.98 2.47; C30 -2.80 -0.65 2.51; H31 -2.39 -0.70 3.53; H32 -3.88 -0.46 2.57; H33 -2.64 -1.61 2.01; N34 -2.14 0.45 1.77; C35 -2.34 1.71 2.53; H36 -1.88 2.55 1.99; H37 -1.90 1.61 3.53; H38 -3.43 1.90 2.63; Si(s) -0.18 -0.19 -1.76; W(s) 2.26 -0.95 -1.21; W(s) -0.95 2.23 -1.20; Si(s) 1.46 1.41 -0.45; Si(s) -1.78 -1.81 -0.54; Si(s) 0.82 -2.65 0.03; Si(s) -2.58 0.69 -0.01"}, "run_times": ["a search for a fragment's poses with the learned potential PET-MAD (150 atoms): 1,541 s on 16 vCPUs (AMD EPYC).", "relaxations with a learned potential, and not DFT (150 atoms): 32 s on one shared H100.", "rev-vdW-DF2 relaxation of a slab, 5 runs (112 to 150 atoms): 51 to 2,441 s each on 16 vCPUs (AMD EPYC, Intel Xeon).", "rev-vdW-DF2 single point on a slab, with a search for lower electronic states, 4 runs (112 to 150 atoms): 35 to 843 s each on 16 vCPUs (AMD EPYC, Intel Xeon).", "r²SCAN+rVV10 single point on a slab, with a search for lower electronic states, 2 runs (112 to 150 atoms): 165 to 496 s each on 16 vCPUs (AMD EPYC, Intel Xeon).", "optB88-vdW single point on a slab, with a search for lower electronic states, 2 runs (112 to 150 atoms): 110 to 131 s each on 16 vCPUs (AMD EPYC, Intel Xeon).", "RPBE single point on a slab, with a search for lower electronic states, 2 runs (112 to 150 atoms): 62 to 95 s each on 16 vCPUs (AMD EPYC).", "rev-vdW-DF2 force constants of an adsorbate by finite differences in the DFT code, 7 runs (150 atoms): 632 to 1,924 s each on 16 vCPUs (AMD EPYC, Intel Xeon)."]}